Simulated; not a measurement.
{"formula": "Co5Al3", "space_group": "Cmmm", "property": "plasma frequency and Fermi velocity", "method": {"name": "r²SCAN", "program": "The DFT code and BoltzTraP2 26.3.1", "known_error": "In our tests on 28 metals, its plasma frequencies missed the measured ones by 13% in the median and were mostly too high, most of all in the magnets Fe and FeSn, at 1.7 and 2.6 times the measured."}, "notes": ["BoltzTraP2 interpolated the bands from 943 irreducible k-points. The sums over the Fermi surface are at 300 K, without spin–orbit coupling. The plasma frequency is Drude's, unscreened. All electrons are taken to have one mean free path λ, which isn't calculated. Correlations that make electrons heavier are left out.", "These are the figures of the magnetic order that is given, and can change much with that order.", "The remaining notes are on the crystal's structure and ground state.", "r²SCAN puts the magnetic metals Cr, Fe and Co too low in energy beside many of their compounds, so one that has been made can seem unstable, most of all where that element is among its competing phases.", "r²SCAN can give a metal moments that are too large, or that the real one lacks, and can choose the wrong order."], "structure": {"cell": {"a": 5.672, "b": 8.022, "c": 4.015}, "sites": [["Co", "2a", 0, 0, 0], ["Co", "4e", 0.25, 0.25, 0], ["Co", "4h", 0.2416, 0, 0.5], ["Al", "2b", 0.5, 0, 0], ["Al", "4j", 0, 0.2516, 0.5]], "relaxed_in": "r²SCAN", "starting_structure": "a calculated one from the Alexandria database"}, "values": {"plasma_frequency_eV": 4.67, "rms_fermi_velocity_1e5_m_per_s": 6.79, "resistivity_times_mean_free_path_1e-16_ohm_m2": 16.1, "lowest_plasma_frequency_eV": 4.34, "highest_plasma_frequency_eV": 4.97, "resistivity_times_mean_free_path_along_best_axis_1e-16_ohm_m2": 14.8, "resistivity_times_mean_free_path_along_worst_axis_1e-16_ohm_m2": 18.3, "spin_polarisation_of_current_percent": 99}, "ground_state": {"method": "r²SCAN", "program": "dft", "energy_above_hull_meV_per_atom": 26, "magnetic_order": "ferromagnetic"}, "notes_on_the_results": {"notes": ["The plasma frequency is 4.97 eV along c, 4.68 along a and 4.34 along b, with a root mean square of 4.67.", "The resistivity times λ is 14.8 × 10⁻¹⁶ Ω m² along c, 15.7 along a and 18.3 along b, with a harmonic mean of 16.1.", "The mean plasma frequency is 4.66 eV for the majority spin and 0.38 eV for the minority spin, which add in squares. In these sums the two spins have 0.19 and 0.02 states per eV and atom, with root-mean-square velocities of 7.02 and 2.04 × 10⁵ m/s. With one relaxation time, the current's spin polarisation is 99%, in favour of the majority spin."]}, "run_times": {"this_property": ["r²SCAN single point with band energies, 6 runs (8 atoms, 864 k-points, spin-polarised): from 16 s (bands at 347 k-points) to 22 s (bands at 320 k-points) on 16 vCPUs (AMD EPYC), summing to 1.9 min.", "BoltzTraP2, band interpolation and Boltzmann transport, 3 runs (8 atoms, 12 bands): from 18 s (144 irreducible k-points) to 22 s (943 irreducible k-points) on 4 vCPUs (Intel Xeon), summing to 62 s.", "Together these used 35 vCPU-minutes."]}}